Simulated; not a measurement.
{"formula": "Pd12In3Ge", "space_group": "P4/mmm", "property": "Bader charges", "method": {"name": "r²SCAN, with Bader's analysis of the density", "program": "our DFT code", "known_error": "In our tests on over 100 crystals, our DFT code's and VASP's mean charges of an element differed by 0.01 e in the median, and by about 0.3 e at most, in perchlorates, where our DFT code's match a calculation with all the electrons."}, "notes": ["Sites are numbered by element in the order of the structure's list, and are given only where an element's atoms differ by 0.05 e or more.", "A Bader charge is not an oxidation state: in a salt it's usually smaller, and in an alloy it also counts how the atoms share the space.", "Our own script averages the atoms' charges, and gives any maximum of the density on a bond between two like atoms of a non-metal or metalloid to those atoms.", "Electrons between the atoms, as in an electride, count as an atom's unless the density has a maximum there."], "values": {"mean_charges_e": {"Pd": -0.25, "In": 0.85, "Ge": 0.5}, "charges_of_unlike_sites_e": {"Pd1": -0.29, "Pd2": -0.14, "Pd3": -0.29, "Pd4": -0.29, "Pd5": -0.22}, "mean_basin_volumes_Å3": {"Pd": 16.1, "In": 14.6, "Ge": 13.5}}, "structure": {"cell": {"a": 3.98, "c": 15.852}, "sites": [["Pd", "1a", 0, 0, 0], ["Pd", "1b", 0, 0, 0.5], ["Pd", "2g", 0, 0, 0.2558], ["Pd", "4i", 0, 0.5, 0.1273], ["Pd", "4i", 0, 0.5, 0.3827], ["In", "1c", 0.5, 0.5, 0], ["In", "2h", 0.5, 0.5, 0.2535], ["Ge", "1d", 0.5, 0.5, 0.5]], "relaxed_in": "r²SCAN", "starting_structure": "a calculated one from the Alexandria database"}, "ground_state": {"method": "r²SCAN", "program": "our DFT code", "energy_above_hull_meV_per_atom": 47, "magnetic_order": "none"}, "run_times": {"this_property": ["Our DFT code, r²SCAN single point with Bader charges (16 atoms, 864 k-points): 38 s on 16 vCPUs (Intel Xeon)."]}}